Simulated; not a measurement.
{"formula": "BaCuTiSe3", "space_group": "Cmcm", "property": "refractive index and optical absorption", "method": {"name": "r²SCAN by independent particles, moved to HSE06's gap, without excitons, local fields, phonons or spin–orbit coupling", "program": "dft", "known_error": "We have no test on magnets, and in our tests on 54 other crystals with direct gaps over 1.2 eV, it missed the refractive index measured below the gap by 3% on average."}, "notes": ["HSE06 can hold up moments and open a false gap in a compound that is really a metal, as many with one d electron or a mixed valence are.", "The onsets share the error of HSE06's gap. In our tests on 44 magnetic insulators of 3d metals, HSE06 missed the measured gap, mostly an edge of absorption, by 0.7 eV on average, and was usually too wide.", "Coordinates of k are in the reciprocal axes of the conventional cell.", "The remaining notes are on the crystal's structure and ground state.", "r²SCAN can choose the wrong magnetic order, or give one to a crystal that really has none."], "caution": "Some of these results are doubtful; see the notes after them.", "values": {"refractive_index_at_long_wavelengths": 2.8, "electronic_permittivity": 7.85, "refractive_index_at_589_nm": 3.28, "refractive_index_at_589_nm_by_polarisation": {"along a": 3.64, "along b": 2.81, "along c": 3.34}, "birefringence_at_long_wavelengths": 0.414, "birefringence_at_589_nm": 0.827, "abbe_number": null, "onset_of_direct_absorption_at_1_per_μm_eV": 1.7, "onset_above_band_gap_eV": 0.35, "onset_of_direct_absorption_at_10_per_μm_eV": 2.12, "direct_absorption_at_589_nm_per_μm": 9.0, "efficiency_of_an_ideal_solar_cell_0.5_μm_thick_by_direct_absorption_percent": 21.5}, "structure": {"cell": {"a": 4.044, "b": 13.831, "c": 9.988}, "sites": [["Ba", "4c", 0, 0.2474, 0.25], ["Cu", "4c", 0, 0.5309, 0.25], ["Ti", "4a", 0, 0, 0], ["Se", "4c", 0, 0.9338, 0.25], ["Se", "8f", 0, 0.3743, 0.5486]], "relaxed_in": "r²SCAN", "starting_structure": "a calculated one from the Alexandria database"}, "ground_state": {"method": "r²SCAN", "program": "dft", "energy_above_hull_meV_per_atom": 49, "magnetic_order": "ferromagnetic", "kind_of_order_is_decided_in_this_method": false}, "notes_on_the_results": {"notes": ["Every transition is moved up by 1.20 eV, which makes the least direct gap 1.65 eV, as in HSE06. The band gap in HSE06 is 1.35 eV, and without phonons nothing is absorbed between the two.", "The transition across r²SCAN's least direct gap, at a point near k = (0.43, 1, 0), is forbidden or nearly so: its Kane energy 2|p|²/m is under 0.01 eV. The first transition at that point whose mean Kane energy is 1 eV or more lies 1.26 eV higher.", "Some polarisation reaches 1 per μm at 1.68 eV, and at 1.92 eV all of them do, a spread of 0.25 eV. By axis, it is first reached at 1.83 eV along a, 1.92 eV along b and 1.68 eV along c.", "Up to 9 eV, the mean ε₂, smoothed by 0.1 eV, has peaks of 6.9 at 3.1 eV and 8.4 at 6.5 eV.", "Light of 589 nm lies above the direct gap, so the index there is the real part of a complex one, which we haven't tested and which can change fast with the wavelength. The mean index doesn't rise from 656 nm to 486, where it is 3.28 and 3.20, so it has no Abbe number.", "Sunlight (AM1.5G) offers 34.7 mA/cm² above the band gap of 1.35 eV, of which a film 500 nm thick on a mirror, with no reflection at its front, absorbs 22.4 by direct transitions. With only the radiative loss of a perfect absorber with that gap, a film's efficiency would be 21.5%. That is as uncertain as the absorption near the edge.", "The shift exceeds the gap that it corrects, so the strength of the absorption near the edge is uncertain. Where that absorption is strong, the index is uncertain too, even at long wavelengths. In a magnet one shift for all transitions is crude, and those within an ion's own shell, which colour many such crystals, are missing.", "The remaining notes are on the crystal's structure and ground state.", "The magnetic order is undecided, since the lowest states are too close to rank with confidence.", "Without a U, the gap in r²SCAN of a compound with moments on an open d shell can be several times too narrow."]}, "run_times": {"this_property": ["HSE06 single point with band energies (12 atoms, 45 k-points, bands at 9 k-points, spin-polarised): 2.1 min on 16 vCPUs (Intel Xeon).", "r²SCAN single point with independent-particle optics (12 atoms, 144 k-points, 163 bands, k·p interpolation between the k-points, spin-polarised): 2.7 min on 4 vCPUs (Intel Xeon).", "r²SCAN single point with independent-particle optics (12 atoms, 144 k-points, 1 k-point for the optics, 36 empty bands, spin-polarised): 29 s on 16 vCPUs (Intel Xeon).", "Together these used 52 vCPU-minutes."]}}